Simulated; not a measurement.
{"formula": "Hf2ZrPt4Sb4", "space_group": "I-42m", "property": "infrared spectrum", "method": {"name": "r²SCAN, from the harmonic vibrations at Γ and the Born charges", "program": "dft", "known_error": "In our tests of r²SCAN on 200 measured infrared and Raman lines of 41 crystals, half of the frequencies were within 1.6% and nine in ten within 7%, soft ones worst, but no intensity was compared with a measurement."}, "notes": ["By symmetry, the optical modes are 3A1 + 2B1, seen in Raman spectra alone; 5B2 + 9E, seen in both Raman and infrared spectra; and 2A2, seen in neither.", "Only a few kinds of bond are examined in naming a mode's motion, so it may also stretch others.", "The lines are at their harmonic, transverse frequencies. Stability away from Γ wasn't calculated. Intensities are areas, averaged over directions and for a mole of the formula as it's written. A relative one has the largest as 100, and is null where symmetry forbids the line. Brackets give the direction of the field that is absorbed. Only the main shares of the kinetic energy are given.", "The values leave out spin–orbit coupling.", "The remaining notes are on the crystal's structure and ground state.", "The gap in r²SCAN is typically 20 to 30% too narrow, by our tests.", "With spin–orbit coupling a gap in r²SCAN is usually too narrow, so it needn't be nearer the real one than the gap without."], "values": {"infrared_active_lines": 14, "strongest_line_cm-1": 165, "its_intensity_km_per_mol": 557, "total_intensity_km_per_mol": 1149, "highest_polar_longitudinal_frequency_cm-1": 224, "lines": [{"frequency_cm-1": 92, "symmetry": "E (⊥ c)", "relative_intensity": 1, "raman_active": true, "kinetic_energy": "Pt 61%, Sb 29%"}, {"frequency_cm-1": 97, "symmetry": "B1", "relative_intensity": null, "raman_active": true, "kinetic_energy": "Pt 77%, Hf 23%"}, {"frequency_cm-1": 97, "symmetry": "E (⊥ c)", "relative_intensity": 0, "raman_active": true, "kinetic_energy": "Pt 83%"}, {"frequency_cm-1": 102, "symmetry": "A1", "relative_intensity": null, "raman_active": true, "kinetic_energy": "Pt 54%, Sb 46%"}, {"frequency_cm-1": 109, "symmetry": "E (⊥ c)", "relative_intensity": 0, "raman_active": true, "kinetic_energy": "Sb 57%, Pt 21%, Hf 20%"}, {"frequency_cm-1": 113, "symmetry": "A2", "relative_intensity": null, "raman_active": false, "kinetic_energy": "Pt 78%, Sb 22%"}, {"frequency_cm-1": 115, "symmetry": "B2 (∥ c)", "relative_intensity": 0, "raman_active": true, "kinetic_energy": "Sb 48%, Hf 29%, Pt 21%"}, {"frequency_cm-1": 119, "symmetry": "E (⊥ c)", "relative_intensity": 2, "raman_active": true, "kinetic_energy": "Sb 51%, Hf 45%"}, {"frequency_cm-1": 124, "symmetry": "B2 (∥ c)", "relative_intensity": 2, "raman_active": true, "kinetic_energy": "Pt 76%"}, {"frequency_cm-1": 132, "symmetry": "E (⊥ c)", "relative_intensity": 0, "raman_active": true, "kinetic_energy": "Sb 55%, Hf 31%"}, {"frequency_cm-1": 135, "symmetry": "A1", "relative_intensity": null, "raman_active": true, "kinetic_energy": "Pt 98%"}, {"frequency_cm-1": 155, "symmetry": "B1", "relative_intensity": null, "raman_active": true, "kinetic_energy": "Hf 77%, Pt 23%"}, {"frequency_cm-1": 162, "symmetry": "A1", "relative_intensity": null, "raman_active": true, "kinetic_energy": "Sb 52%, Pt 48%", "motion": "stretches Pt–Sb"}, {"frequency_cm-1": 163, "symmetry": "B2 (∥ c)", "relative_intensity": 29, "raman_active": true, "kinetic_energy": "Sb 61%, Pt 38%", "motion": "stretches Pt–Sb"}, {"frequency_cm-1": 165, "symmetry": "E (⊥ c)", "relative_intensity": 100, "raman_active": true, "kinetic_energy": "Pt 50%, Sb 28%, Hf 21%", "motion": "stretches Pt–Sb"}, {"frequency_cm-1": 172, "symmetry": "A2", "relative_intensity": null, "raman_active": false, "kinetic_energy": "Sb 78%, Pt 22%", "motion": "stretches Pt–Sb"}, {"frequency_cm-1": 178, "symmetry": "E (⊥ c)", "relative_intensity": 0, "raman_active": true, "kinetic_energy": "Sb 57%, Hf 23%, Pt 15%", "motion": "stretches Pt–Sb"}, {"frequency_cm-1": 181, "symmetry": "B2 (∥ c)", "relative_intensity": 31, "raman_active": true, "kinetic_energy": "Sb 39%, Hf 37%"}, {"frequency_cm-1": 203, "symmetry": "E (⊥ c)", "relative_intensity": 0, "raman_active": true, "kinetic_energy": "Sb 66%, Hf 24%", "motion": "stretches Pt–Sb"}, {"frequency_cm-1": 214, "symmetry": "B2 (∥ c)", "relative_intensity": 6, "raman_active": true, "kinetic_energy": "Zr 73%, Sb 17%"}, {"frequency_cm-1": 221, "symmetry": "E (⊥ c)", "relative_intensity": 33, "raman_active": true, "kinetic_energy": "Zr 69%, Sb 20%"}]}, "structure": {"cell": {"a": 6.371, "c": 12.482}, "sites": [["Hf", "4d", 0, 0.5, 0.25], ["Zr", "2a", 0, 0, 0], ["Pt", "8i", 0.2358, 0.2358, 0.1321], ["Sb", "4c", 0, 0.5, 0], ["Sb", "4e", 0, 0, 0.2662]], "relaxed_in": "r²SCAN", "starting_structure": "a calculated one from the Open Quantum Materials Database"}, "ground_state": {"method": "r²SCAN", "program": "dft", "energy_above_hull_meV_per_atom": 0, "magnetic_order": "none"}, "notes_on_the_results": {"notes": ["The Born charges, as means over directions and each element's atoms, are 2.51 for Hf, 2.50 for Zr, −3.08 for Pt and 1.21 for Sb. A line's dipole needn't follow from the mean Born charges, since their principal values run from 0.63 to 1.75 for Sb."]}, "run_times": {"this_property": ["r²SCAN DFPT Γ-point phonons, permittivity and Born charges with their ground state (11 atoms, 75 k-points, further k-points of its own for the field's response): 86 s on 16 vCPUs (AMD EPYC)."]}}